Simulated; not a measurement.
{"formula": "ZnP2O6", "space_group": "C2/c", "property": "point defect", "of": {"defect": "S on O's site", "site": ["O", "8f", 0.125, 0.0734, 0.6578]}, "method": {"name": "DD-RSH-CAM supercell at one k-point, with the atoms held where r²SCAN left them after a search in PBEsol, and corrected for its size", "program": "VASP 6.6.1, with our DFT code for the band gap and the permittivities, and pydefect 0.10.1 for the correction"}, "notes": ["No charge more positive than +4 was calculated, though it may reach one, so a level may be missing. An electron that might trap itself beside it wasn't sought. Only the nearest neighbours are listed, so longer bonds may be left out.", "The remaining notes are on the crystal's structure and ground state.", "The gap in r²SCAN is typically 20 to 30% too narrow, by our tests."], "caution": "Some of these results are doubtful; see the notes after them.", "values": {"host_band_gap_eV": 9.77, "stable_charges": null, "transition_levels": [{"charges": "+4/+2", "above_valence_band_eV": 1.41, "below_conduction_band_eV": 8.37}, {"charges": "+2/0", "above_valence_band_eV": 3.21, "below_conduction_band_eV": 6.56}, {"charges": "0/-2", "above_valence_band_eV": null, "below_conduction_band_eV": null}]}, "structure": {"cell": {"a": 9.752, "b": 8.874, "c": 4.982, "beta": 108.44}, "sites": [["Zn", "4e", 0, 0.117, 0.25], ["P", "8f", 0.2132, 0.4101, 0.241], ["O", "8f", 0.125, 0.0734, 0.6578], ["O", "8f", 0.148, 0.494, 0.4584], ["O", "8f", 0.1495, 0.2571, 0.191]], "relaxed_in": "r²SCAN", "starting_structure": "a measured one from the Crystallography Open Database"}, "ground_state": {"method": "r²SCAN", "program": "our DFT code", "energy_above_hull_meV_per_atom": 0, "magnetic_order": "none"}, "notes_on_the_results": {"notes": ["Charges from +4 to −2 were calculated, in a supercell of 72 atoms whose images lie 9.8 Å apart. There, at one mean-value k-point, away from Γ, VASP relaxed 25 defect structures with PBEsol, and then, with r²SCAN, the best at each charge that the defect held. A relaxation stops, often at its first step in the second functional, once it is predicted to gain under 4 meV more in the first or 8 meV in the second, and that gain is counted. One that runs out of steps may have up to 50 meV left. The size correction (after Kumagai and Oba) uses a static permittivity of 5.6 to 7.5 by axis. Of three sites it is on the one that is lowest at a charge of 0, by 0.11 and 0.43 eV in PBEsol. Its other charges were started only there, and on another site its levels may differ.", "VASP then ran DD-RSH-CAM on seven of the defect's structures and on the perfect cell, with the atoms held. Those are the states that were stable in r²SCAN or might become so, and the hybrid hasn't tested any other charge. The valence-band top is the perfect cell's highest level, moved by r²SCAN's step from its k-point to the true top, and the gap of 9.8 eV is DD-RSH-CAM's by our DFT code. DD-RSH-CAM's share of exact exchange falls from 100% at short range to 36% at long range, which is the inverse of the crystal's electronic permittivity, and is half way between at 0.3 Å.", "The study in r²SCAN has these doubts. At a charge of −2, but for the move of the conduction-band bottom to HSE06's, electrons are bound hardly more deeply than in the perfect crystal, if at all, and may lie on the host. So that charge isn't counted. Whether a charge more negative than 0 is stable isn't known, since that turns on an energy that this method can't give. The hybrid ran only on its structures, so a level beside a charge of −2 isn't settled here either.", "As the Fermi level rises through the gap, the defect's charge seems to go from +4 to +2, then 0, then −2. (+4/+2) lies 1.41 eV above the valence-band top and 8.37 eV below the conduction-band bottom. It takes more than one electron at once, but there the charge +3 lies 0.04 eV higher, so near that a negative U isn't shown. (+2/0) lies 3.21 eV above the valence-band top and 6.56 eV below the conduction-band bottom. It takes more than one electron at once, but there the charge +1 lies 0.07 eV higher, so near that a negative U isn't shown. (0/−2) isn't settled, and came out 8.33 eV above the valence-band top and 1.45 eV below the conduction-band bottom. It takes more than one electron at once (negative U), and there the charge −1 lies 1.04 eV higher.", "Counting from the valence-band top, the study from r²SCAN's energies, in HSE06's gap of 7.1 eV, has (+3/+2) at 0.01 eV; (+2/+1) at 1.37 eV; (+1/0) at 1.68 eV; (0/−2) at 6.22 eV. That puts (+3/+2) 7.07 eV, (+2/+1) 5.71 eV, (+1/0) 5.40 eV and (0/−2) 0.86 eV below HSE06's conduction-band bottom. Not all of that study's levels are settled.", "At a charge of 0, it has 1 P at 1.96 Å and 2 Zn at 2.28 to 2.47 Å, where O had 1 P at 1.50 Å and 2 Zn at 2.05 to 2.22 Å, and lies 0.6 Å off the site. At a charge of −2, it has 1 P at 2.10 Å and 2 Zn at 2.22 to 2.32 Å, where O had 1 P at 1.50 Å and 2 Zn at 2.05 to 2.22 Å, and lies 0.5 Å off the site, and 3 O atoms have moved 0.7 to 0.9 Å off their sites. At a charge of +2, it has 1 O at 1.77 Å and 1 P at 2.13 Å, where O had 1 P at 1.50 Å, and lies 1.4 Å off the site, and one O atom has moved 1.0 Å away from the defect's site. At a charge of +4, it has 2 O at 1.64 to 1.67 Å, where O had 1 P at 1.50 Å (of which 1 P is now 2.91 Å away), and lies 1.8 Å off the site.", "At a charge of +4, DD-RSH-CAM leaves a force of 1.9 eV/Å, net of any in the perfect cell, on an atom, so that state might gain up to some tenths of an eV by relaxing.", "In the study in r²SCAN, the last hole at a charge of +4 is bound hardly more deeply, if at all, than one that traps itself in the perfect crystal, which gains 0.80 eV with its self-interaction avoided. So it may belong or pass to the host, and that charge may not be stable. In our tests on nine oxides of Zn, Cd or main-group metals, DD-RSH-CAM's gap was always wider than the measured one, by 0.7 eV on average. So this gap may be too wide, and levels may lie nearer one edge or both than is given."], "on_the_method": {"known_error": "This sort of defect wasn't checked systematically, but donors' levels deeper than 0.1 eV were 0.4 eV from measured ones on average, and anion vacancies' 0.2 eV."}}, "run_times": {"this_property": ["Our DFT code, r²SCAN DFPT permittivity and Born charges with their ground state (18 atoms, 48 k-points, further k-points of its own for the field's response): 13 s on 16 vCPUs (AMD EPYC).", "Our DFT code, RPA@r²SCAN dielectric matrix at one q-point with its ground state (18 atoms, 3 k-points, 853 empty bands, 150 eV screening cutoff): 13 s on 16 vCPUs (AMD EPYC).", "Our DFT code, DD-RSH-CAM single point (18 atoms, 30 k-points): 39 s on 16 vCPUs (AMD EPYC).", "Our DFT code, DD-RSH-CAM's screened stand-in single point with band energies (18 atoms, 30 k-points, bands at 3 k-points): 67 s on 16 vCPUs (AMD EPYC).", "Our DFT code, r²SCAN single point (18 atoms, 48 k-points): 9 s on 4 vCPUs (AMD EPYC).", "Our DFT code, HSE06 single point with band energies (18 atoms, 30 k-points, bands at 3 k-points): 57 s on 16 vCPUs (AMD EPYC).", "Our DFT code, r²SCAN single point with band energies (18 atoms, 90 k-points, bands at 4 k-points): 16 s on 4 vCPUs (AMD EPYC).", "Our DFT code, r²SCAN DFPT Γ-point phonons, permittivity and Born charges with their ground state (18 atoms, 48 k-points, further k-points of its own for the field's response): 29 s on 16 vCPUs (AMD EPYC).", "pydefect, finite-size charge corrections, 31 runs: 2 to 3 s each on 4 vCPUs (AMD EPYC), summing to 66 s.", "Its runs, timed or not, include those on the perfect crystal, and the semilocal search for the defect's structures."]}}